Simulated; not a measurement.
{"material": "R-3m PdCoO₂(01-12) on P6₃/mmc NiSb(10-11)", "family": "joints between two conductors", "design": {"substrate": "NiSb", "film": "PdCoO2", "fit": 1}, "method": "One abrupt interface between two stoichiometric slabs in vacuum, at 0 K, with the film strained to the substrate. Indices are on the axes of each space group's standard setting. Each crystal was relaxed beforehand in r²SCAN+rVV10 in VASP. The learned potential PET-MAD ranked its faces and endings, and with D3 chose the arrangement, and but for magnetic metals and some other magnets set the film's thinning and inner displacements and each slab's far face, which DFT holds as they are. r²SCAN+rVV10 in our DFT code (PAW, 480 eV, dipole correction) relaxed up to 6 Å on each side of the interface, and the same atoms of each slab alone, for up to three pairs of endings. The values are those of the pair with the highest work of separation less the cost of its two cuts, which is the potential's less what the bare slabs gain in DFT.", "check_against_measurements": {"summary": "The works were compared with published values for 30 pairs. The 6 pairs of solid elements, whose values rest on estimated surface energies, were 0.27 J/m² off (root mean square), but the 24 of a metal on a carbide, nitride or boride, mostly measured as liquid drops and then raised by 28% (the median by which the solid metals' calculated surface energies exceed their liquids' measured surface tensions), were 1.3 J/m² too high on average, and their differences hardly beat predicting none (1.15 against 1.26 J/m²). The work functions of 41 faces, nearly all of elements, were 0.31 eV off, and 0.11 eV too low on average. Works between other compounds, and the distance, are unchecked. About a fifth of the library was added after this comparison: most of its magnets, ordered alloys and semimetals, every crystal of over 24 atoms, and those with Pr, Nd or a noble gas.", "properties": {"work of separation": {"bar": "missed, with an error in a change of 1.18 J/m², against a bar of 0.45 and 1.44 for predicting no change", "least_change_taken_as_resolved": "1.45 J/m²"}, "contact potential": {"bar": "missed, with an error in a change of 0.41 eV, against a bar of 0.30 and 0.82 for predicting no change", "least_change_taken_as_resolved": "0.45 eV"}}}, "warnings": ["Nothing tests how far the two crystals would react in time, or whether this interface could be grown. Other faces, endings or oxygen contents can give very different values."], "substrate": {"formula": "NiSb", "space_group": "P6_3/mmc", "lattice_lengths_A": [3.915, 3.915, 5.102], "face": "(10-11)", "cells_in_the_ending": 1, "outer_planes_before_relaxing": "Ni, NiSb at 1.3 Å, Sb at 1.6 Å, Ni at 2.8 Å", "on_the_relaxed_bare_face": "each element's outermost atom lies at a depth of 0.0 Å for Ni and 0.7 Å for Sb", "bare_work_function_eV": 4.45}, "film": {"formula": "PdCoO2", "space_group": "R-3m", "lattice_lengths_A": [2.817, 2.817, 17.74], "face": "(01-12)", "cells_in_the_ending": 1, "outer_planes_before_relaxing": "O, PdCo at 0.5 Å, O at 1.1 Å, O at 2.4 Å", "on_the_relaxed_bare_face": "each element's outermost atom lies at a depth of 0.0 Å for O, 0.5 Å for Co and 0.5 Å for Pd", "note": "The lattice lengths are the unstrained crystal's, and the bare levels the strained film's.", "bare_work_function_eV": 4.96}, "fit": "4 cells of PdCoO₂(01-12) on 3 of NiSb(10-11), with [4-1-3-1] along [1-10-1], in 71.9 Å² and 140 atoms; the film is strained by +4.2% and −0.1% in the plane and −1.5% along its normal", "values": {"work_of_separation_J_per_m2": 1.86, "shortest_distance_across_A": 1.84, "contact_potential_eV": 0.51}, "standard_errors": {}, "definitions": {"work_of_separation_J_per_m2": "The energy to part the interface into two relaxed slabs, with the film still strained.", "shortest_distance_across_A": "The shortest distance between an atom of the substrate and one of the film.", "contact_potential_eV": "The film's work function less the substrate's, on the bare faces that join."}, "search": ["the learned potential PET-MAD, with D3's dispersion, relaxed 32 placings of 2 pairs of endings, and has a work of separation of 1.88 J/m² for this one", "NiSb ends, before relaxing and in one cell of its face, in Ni, NiSb at 1.3 Å, Sb at 1.6 Å, Ni at 2.8 Å", "PdCoO₂ ends, before relaxing and in one cell of its face, in O, PdCo at 0.5 Å, O at 1.1 Å, O at 2.4 Å"], "other_endings": ["in the same DFT with NiSb ending in NiSb, Sb at 0.5 Å, Ni at 1.6 Å, NiSb at 2.9 Å, which ranks 0.45 J/m² behind: contact potential +0.26 eV and work of separation 1.42 J/m², with a bare work function of 4.70 eV for NiSb and O–Sb nearest across (its joined cell's furthest atom, of Sb, moved 0.19 Å)"], "bonding": "shortest distance across 1.84 Å (O–Ni, the film's atom first); contacts within 1.17 times their covalent radii and 0.7 Å of both atoms' shortest: O–Ni 5.6 per nm² at 1.84–2.06 Å, Co–Ni 4.2 per nm² at 2.25–2.44 Å, Pd–Sb 2.8 per nm² at 2.86 Å", "structure": {"cell_A": [[-5.872, -6.125, 0.0], [5.872, -6.125, 0.0], [0.0, 0.0, 38.4]], "symbols": "Sb Ni Sb Ni Sb Ni Sb Ni Sb Ni Sb Ni Sb Ni Sb Ni Sb Ni Sb Ni Sb Ni Sb Ni Sb Ni Sb Ni Sb Ni Sb Ni Sb Ni Sb Ni Sb Ni Sb Ni Sb Ni Sb Ni Sb Ni Sb Ni Sb Ni Sb Ni Sb Ni Sb Ni Sb Ni Sb Ni O Co Pd O O Co Pd O O Co Pd O O Co Pd O O Co Pd O O Co Pd O O Co Pd O O Co Pd O O Co Pd O O Co Pd O O Co Pd O O Co Pd O O Co Pd O O Co Pd O O Co Pd O O Co Pd O O Co Pd O O Co Pd O O Co Pd O O Co Pd O", "substrate_atoms": 60, "positions_from_the_learned_potential_A": [[-0.0, -0.81, 7.01], [-0.0, -5.31, 7.48], [-1.96, -3.72, 7.47], [3.91, -7.51, 8.69], [-0.0, -5.18, 9.91], [-1.96, -3.51, 10.09], [-0.0, -1.8, 10.3], [-1.96, -5.63, 11.53], [-1.96, -3.32, 12.68], [-0.0, -1.63, 12.92], [-0.0, -6.07, 13.16], [-0.0, -3.75, 14.33], [-0.01, -1.48, 15.55], [0.01, -5.92, 15.71], [-1.95, -4.19, 15.96], [3.9, -8.05, 17.22], [-0.01, -5.71, 18.22], [-1.99, -4.01, 18.56], [-0.03, -2.62, 19.18], [-2.03, -6.34, 19.5], [-1.96, -6.94, 7.01], [3.91, -5.31, 7.48], [1.96, -3.72, 7.47], [-3.92, -7.51, 8.69], [3.91, -5.18, 9.91], [1.96, -3.51, 10.09], [-1.96, -7.93, 10.3], [1.96, -5.63, 11.53], [1.96, -3.32, 12.68], [-1.96, -7.75, 12.92], [3.91, -6.07, 13.16], [-1.96, -9.88, 14.33], [-1.95, -7.6, 15.55], [3.91, -5.92, 15.71], [1.96, -4.16, 15.94], [-3.92, -7.98, 17.24], [3.93, -5.71, 18.22], [1.96, -3.96, 18.43], [-1.91, -8.74, 19.18], [1.96, -5.96, 19.68], [1.95, -6.94, 7.01], [-3.92, -5.31, 7.48], [-0.0, -9.85, 7.47], [-0.0, -7.51, 8.69], [-3.92, -5.18, 9.91], [-0.0, -9.63, 10.09], [1.95, -7.93, 10.3], [-0.0, -11.75, 11.53], [0.0, -9.44, 12.68], [1.96, -7.75, 12.92], [-3.91, -6.07, 13.16], [1.96, -9.88, 14.33], [1.96, -7.6, 15.56], [-3.91, -5.92, 15.66], [-0.0, -10.31, 15.96], [0.02, -8.05, 17.22], [-3.91, -5.6, 18.12], [0.04, -10.13, 18.56], [1.96, -8.55, 19.19], [0.08, -0.21, 19.51], [-2.44, -4.5, 31.39], [1.97, -9.59, 30.89], [-2.44, -6.38, 30.84], [3.43, -8.38, 30.48], [1.97, -9.94, 29.09], [-2.44, -2.69, 28.62], [-3.91, -5.76, 28.59], [1.97, -7.7, 28.12], [-2.44, -3.17, 26.79], [1.97, -8.17, 26.3], [-2.44, -5.11, 26.29], [3.44, -7.05, 25.81], [1.97, -8.64, 24.48], [3.44, -7.52, 23.99], [-3.91, -4.45, 23.97], [-3.91, -6.39, 23.49], [3.46, -7.98, 22.14], [-3.91, -6.8, 21.68], [-2.42, -3.78, 21.59], [-2.43, -5.73, 21.19], [0.5, -10.62, 31.39], [-0.97, -9.59, 30.89], [-5.38, -6.38, 30.84], [0.5, -8.38, 30.48], [-0.97, -9.94, 29.09], [0.5, -8.82, 28.62], [4.9, -5.76, 28.59], [-0.97, -7.7, 28.12], [0.5, -9.29, 26.79], [-0.97, -8.17, 26.3], [0.5, -11.23, 26.29], [0.5, -7.05, 25.81], [-0.98, -8.64, 24.47], [0.49, -7.52, 23.99], [-0.98, -10.57, 23.98], [4.89, -6.39, 23.5], [0.47, -7.98, 22.14], [4.9, -6.82, 21.66], [0.48, -9.9, 21.59], [-5.38, -5.73, 21.19], [0.5, -4.5, 31.39], [-0.97, -3.46, 30.89], [0.5, -6.38, 30.84], [0.5, -2.26, 30.48], [-0.97, -3.82, 29.09], [0.5, -2.69, 28.62], [-0.97, -5.76, 28.59], [-0.97, -1.58, 28.12], [0.5, -3.17, 26.79], [-0.97, -2.05, 26.3], [0.5, -5.11, 26.29], [0.5, -0.92, 25.8], [-0.96, -2.51, 24.47], [0.49, -1.38, 23.98], [-0.96, -4.45, 23.97], [-0.96, -6.39, 23.49], [0.5, -1.83, 22.15], [-0.97, -6.82, 21.65], [0.52, -3.79, 21.65], [0.57, -5.75, 21.15], [3.43, -4.5, 31.39], [1.97, -3.46, 30.89], [3.43, -6.38, 30.84], [-2.44, -8.38, 30.48], [1.97, -3.82, 29.09], [-2.44, -8.82, 28.62], [1.97, -5.76, 28.59], [-3.91, -7.7, 28.12], [-2.44, -9.29, 26.79], [-3.91, -8.17, 26.3], [3.43, -5.11, 26.29], [-2.44, -7.05, 25.8], [1.97, -2.51, 24.47], [-2.44, -7.51, 23.98], [1.97, -4.45, 23.99], [1.97, -6.4, 23.55], [-2.44, -7.96, 22.15], [1.97, -6.87, 21.75], [3.41, -3.79, 21.65], [3.36, -5.75, 21.15]], "relaxed_positions_A": [[-0.0, -0.81, 7.01], [-0.0, -5.31, 7.48], [-1.96, -3.72, 7.47], [3.91, -7.51, 8.69], [-0.0, -5.18, 9.91], [-1.96, -3.51, 10.09], [-0.0, -1.8, 10.3], [-1.96, -5.63, 11.53], [-1.96, -3.32, 12.68], [0.0, -1.63, 12.92], [0.0, -6.07, 13.16], [0.0, -3.75, 14.33], [-0.01, -1.5, 15.58], [0.01, -5.91, 15.73], [-1.95, -4.21, 15.96], [3.88, -8.07, 17.19], [-0.02, -5.73, 18.27], [-1.98, -4.01, 18.55], [-0.03, -2.59, 19.16], [-2.03, -6.32, 19.56], [-1.96, -6.94, 7.01], [3.91, -5.31, 7.48], [1.96, -3.72, 7.47], [-3.92, -7.51, 8.69], [3.91, -5.18, 9.91], [1.96, -3.51, 10.09], [-1.96, -7.93, 10.3], [1.96, -5.63, 11.53], [1.96, -3.32, 12.68], [-1.96, -7.75, 12.92], [3.91, -6.07, 13.16], [-1.96, -9.88, 14.33], [-1.95, -7.62, 15.58], [3.91, -5.91, 15.73], [1.96, -4.16, 15.96], [-3.91, -8.0, 17.27], [3.94, -5.73, 18.27], [1.96, -4.0, 18.45], [-1.92, -8.71, 19.16], [1.96, -6.03, 19.71], [1.95, -6.94, 7.01], [-3.92, -5.31, 7.48], [-0.0, -9.85, 7.47], [-0.0, -7.51, 8.69], [-3.92, -5.18, 9.91], [-0.0, -9.63, 10.09], [1.95, -7.93, 10.3], [-0.0, -11.75, 11.53], [0.0, -9.44, 12.68], [1.96, -7.75, 12.92], [-3.91, -6.07, 13.16], [1.96, -9.88, 14.33], [1.96, -7.6, 15.56], [-3.91, -5.94, 15.67], [-0.0, -10.33, 15.96], [0.03, -8.07, 17.19], [-3.91, -5.62, 18.17], [0.03, -10.14, 18.55], [1.96, -8.53, 19.09], [0.08, -0.19, 19.56], [-2.44, -4.49, 31.43], [1.97, -9.58, 30.93], [-2.44, -6.38, 30.89], [3.43, -8.38, 30.52], [1.97, -9.94, 29.13], [-2.44, -2.69, 28.66], [-3.91, -5.75, 28.63], [1.97, -7.7, 28.16], [-2.44, -3.16, 26.83], [1.97, -8.17, 26.34], [-2.44, -5.1, 26.34], [3.43, -7.04, 25.85], [1.96, -8.65, 24.52], [3.44, -7.52, 24.04], [-3.91, -4.45, 24.02], [-3.91, -6.38, 23.54], [3.45, -7.99, 22.2], [-3.91, -6.8, 21.73], [-2.43, -3.8, 21.71], [-2.44, -5.73, 21.26], [0.5, -10.62, 31.43], [-0.97, -9.58, 30.93], [-5.38, -6.38, 30.89], [0.5, -8.38, 30.52], [-0.97, -9.94, 29.13], [0.5, -8.81, 28.66], [4.9, -5.75, 28.63], [-0.97, -7.7, 28.16], [0.5, -9.29, 26.83], [-0.97, -8.17, 26.34], [0.5, -11.23, 26.34], [0.5, -7.04, 25.85], [-0.98, -8.64, 24.52], [0.49, -7.52, 24.03], [-0.99, -10.57, 24.02], [4.89, -6.39, 23.55], [0.48, -7.99, 22.2], [4.9, -6.82, 21.7], [0.49, -9.92, 21.71], [-5.38, -5.73, 21.26], [0.5, -4.49, 31.43], [-0.97, -3.46, 30.93], [0.5, -6.38, 30.89], [0.5, -2.25, 30.52], [-0.97, -3.81, 29.13], [0.5, -2.69, 28.66], [-0.97, -5.75, 28.63], [-0.97, -1.57, 28.16], [0.5, -3.16, 26.83], [-0.97, -2.04, 26.34], [0.5, -5.1, 26.34], [0.5, -0.91, 25.85], [-0.96, -2.52, 24.52], [0.49, -1.38, 24.02], [-0.96, -4.45, 24.02], [-0.96, -6.39, 23.55], [0.5, -1.83, 22.2], [-0.97, -6.82, 21.7], [0.52, -3.8, 21.69], [0.58, -5.75, 21.21], [3.43, -4.49, 31.43], [1.97, -3.46, 30.93], [3.43, -6.38, 30.89], [-2.44, -8.38, 30.52], [1.97, -3.81, 29.13], [-2.44, -8.81, 28.66], [1.97, -5.75, 28.63], [-3.91, -7.7, 28.16], [-2.44, -9.29, 26.83], [-3.91, -8.17, 26.34], [3.43, -5.1, 26.34], [-2.44, -7.04, 25.85], [1.96, -2.51, 24.51], [-2.44, -7.51, 24.02], [1.96, -4.45, 24.03], [1.97, -6.4, 23.6], [-2.44, -7.96, 22.2], [1.96, -6.87, 21.81], [3.41, -3.8, 21.69], [3.35, -5.75, 21.21]], "largest_force_eV_per_A": 0.013}, "run_times": ["structure search with the learned potential PET-MAD and D3 (140 atoms): 274 s on 16 vCPUs (Intel Xeon).", "r²SCAN+rVV10 relaxation of a slab in our DFT code, 5 runs (60 to 140 atoms): 39 to 389 s each on 16 vCPUs (AMD EPYC, Intel Xeon).", "r²SCAN+rVV10 single point of a slab in our DFT code, 5 runs (60 to 140 atoms): 79 to 551 s each on 16 vCPUs (AMD EPYC)."]}